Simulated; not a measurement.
{"formula": "La2Si2O7", "space_group": "P2_1/c", "property": "band gap", "method": {"name": "HSE06, without phonons or spin–orbit coupling, but for the values that name the coupling", "program": "dft"}, "notes": ["Coordinates of k are in the reciprocal axes of the conventional cell.", "The remaining notes are on the crystal's structure and ground state.", "A crystal with this formula and space group has been made, but this one began from another, predicted structure, and needn't have the same arrangement of atoms."], "caution": "The crystal's structure or ground state is in some doubt; see the notes after the results.", "values": {"band_gap_eV": 6.29, "gap_type": "indirect", "valence_top_at": "zone-boundary point k = (0.5, 0, 0)", "conduction_bottom_at": "Γ", "least_direct_gap_eV": 6.4, "least_direct_gap_at": "Γ", "band_gap_with_spin_orbit_eV": 6.3}, "structure": {"cell": {"a": 4.713, "b": 11.574, "c": 5.885, "beta": 95.57}, "sites": [["La", "4e", 0.3769, 0.1478, 0.5942], ["Si", "4e", 0.1382, 0.6086, 0.3656], ["O", "2a", 0, 0, 0], ["O", "4e", 0.1194, 0.1938, 0.2323], ["O", "4e", 0.2839, 0.5556, 0.1463], ["O", "4e", 0.3681, 0.6773, 0.5384]], "relaxed_in": "r²SCAN", "starting_structure": "a calculated one from the Open Quantum Materials Database"}, "ground_state": {"method": "r²SCAN", "program": "dft", "energy_above_hull_meV_per_atom": 57, "band_gap_eV": 5.15, "magnetic_order": "none"}, "notes_on_the_results": {"notes": ["The gap with spin–orbit coupling is HSE06's, plus the 0.01 eV that the coupling adds to the gap in r²SCAN on this structure.", "The remaining notes are on the crystal's structure and ground state.", "The crystal lies 57 meV per atom above another structure of this formula, in space group P4_1."], "on_the_method": {"known_error": "In our tests on 19 crystals other than halides to which it gave over 6 eV, HSE06 missed the measured gap, mostly an edge of absorption, by 0.65 eV on average, and was usually too narrow."}}, "run_times": {"this_property": ["HSE06 single point with band energies (22 atoms, 16 k-points, bands at 6 k-points): 25 s on 16 vCPUs (AMD EPYC).", "r²SCAN+SOC single point with band energies (22 atoms, 30 k-points, with a search for the band edges over many further k-points): 25 s on 16 vCPUs (AMD EPYC).", "Together these used 13 vCPU-minutes.", "Of these, the runs added for a study of the band edges with spin–orbit coupling (methods run: r²SCAN+SOC) used 6.7 vCPU-minutes.", "A calculation may also rest on runs that weren't added for it."]}}